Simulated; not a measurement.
{"material": "amorphous In₁₅Se₇₇Te₈", "nominal_atomic_percent": {"In": 15.0, "Se": 77.0, "Te": 8.0}, "how_its_cells_were_made": "A learned potential (a NEP) cooled 6 melts of about 100 atoms (starting temperature 1200 K) at 0.7 K/ps, under 0.3 GPa, and another, PET-MAD, annealed them. VASP, in r²SCAN+rVV10 without spin, then relaxed each glass's atoms and volume at 0 K. The melts were cooled under a load, which was chosen to bring six trial glasses near their measured densities. So fast a quench leaves more disorder than a real glass has, and the composition may really crystallise or unmix.", "cell": "Number 3 of 6. One cell's values scatter about the glass's.", "atoms_in_the_cell": {"In": 14, "Se": 75, "Te": 8}, "structure": {"method": "A learned potential's quench, last relaxed in r²SCAN+rVV10 by our DFT code.", "cubic_cell_side_angstrom": 14.275, "positions_angstrom": {"In": [[9.81, 12.5, 2.96], [1.91, 1.22, 11.28], [3.4, 9.31, 10.33], [4.13, 10.61, 6.66], [13.63, 2.85, 13.48], [9.6, 0.62, 13.31], [1.42, 11.93, 9.04], [6.8, 12.99, 0.76], [3.31, 11.94, 2.37], [7.95, 1.8, 2.01], [0.99, 8.82, 7.45], [3.98, 12.66, 12.37], [6.59, 9.92, 3.83], [0.39, 5.2, 10.73]], "Se": [[10.51, 2.13, 1.45], [8.75, 6.2, 3.33], [6.08, 6.86, 0.75], [8.46, 5.05, 7.09], [5.69, 10.62, 1.32], [4.11, 11.59, 9.16], [1.45, 12.95, 11.72], [8.44, 3.79, 11.2], [6.61, 12.1, 12.13], [8.17, 7.35, 9.93], [1.73, 9.87, 2.3], [2.6, 6.1, 11.74], [11.51, 0.49, 2.81], [2.01, 3.67, 8.1], [6.63, 3.85, 2.81], [11.16, 3.66, 4.87], [9.8, 12.25, 5.91], [4.16, 4.39, 7.81], [3.0, 1.3, 3.34], [4.72, 1.03, 8.92], [14.02, 2.65, 10.69], [7.01, 1.13, 13.93], [10.41, 1.45, 4.95], [7.91, 2.85, 7.97], [7.48, 1.62, 6.02], [1.62, 13.66, 3.77], [12.99, 8.25, 1.15], [3.99, 6.83, 9.99], [10.04, 7.69, 12.51], [9.42, 12.46, 0.29], [10.02, 3.25, 12.85], [9.81, 6.67, 1.27], [6.52, 6.54, 12.72], [13.05, 3.49, 6.35], [5.09, 1.55, 5.79], [4.66, 3.84, 5.57], [12.47, 0.41, 13.11], [1.46, 11.2, 6.4], [6.39, 4.22, 12.16], [9.08, 9.92, 3.17], [10.13, 11.27, 9.08], [11.86, 6.46, 5.62], [6.9, 9.91, 6.73], [3.51, 7.95, 4.44], [11.93, 8.9, 11.77], [10.97, 1.22, 10.14], [5.76, 7.43, 4.0], [4.92, 11.9, 4.51], [6.9, 6.49, 7.99], [14.08, 1.57, 5.68], [12.67, 10.02, 7.02], [3.27, 4.87, 2.34], [7.49, 13.88, 3.29], [4.76, 3.37, 1.38], [13.95, 2.83, 1.9], [9.79, 7.31, 5.19], [13.09, 6.2, 8.91], [4.65, 0.96, 11.31], [3.97, 13.69, 0.53], [13.09, 5.43, 13.07], [2.44, 1.16, 8.45], [12.38, 9.69, 4.68], [3.68, 9.86, 12.87], [12.88, 13.45, 0.75], [14.17, 6.28, 0.75], [10.76, 9.19, 8.23], [2.08, 2.65, 13.55], [9.31, 13.93, 10.79], [0.45, 6.31, 7.24], [3.62, 8.0, 6.85], [12.42, 11.78, 3.68], [10.79, 1.21, 7.85], [7.18, 9.42, 10.29], [13.67, 13.59, 9.16], [0.77, 9.51, 9.99]], "Te": [[1.39, 1.06, 1.36], [3.53, 6.94, 0.83], [10.99, 11.28, 11.53], [9.4, 9.16, 0.48], [12.68, 13.9, 6.89], [7.59, 12.34, 6.95], [6.39, 9.68, 12.94], [0.22, 10.13, 0.28]]}}, "density": {"method": "The volume that VASP's r²SCAN+rVV10 gave after the learned potential's quench.", "known_error": "It was about 4% under the measured density in 32 chalcogenide glasses and films.", "g_per_cm3": 4.88}, "thermal_conductivity": {"method": "Calculated by the harmonic theory of Allen and Feldman, in r²SCAN+rVV10 without spin, by our plane-wave PAW DFT code. That relaxed the cell's atoms again at its volume, to 0.003 eV/Å, and found its force constants by perturbation theory, at 300 eV and Γ. They were interpolated to 4×4×4 wavevectors. The long-ranged forces of the Born charges are left out in this cell, where the filled and empty levels at that k-point, which may be a defect's, lie within 0.5 eV, and the levels there are smeared by 0.05 eV. A mode's diffusivity sums its couplings to the others by the heat flux, and we gave that sum's delta function a Gaussian's standard deviation of 0.35 meV, which is four spacings of the lower half of the modes. The modes have Bose–Einstein statistics, and the structure is frozen at every temperature. Anharmonicity, the long free paths of sound waves, any electrons' heat and a film's interfaces are left out.", "known_error": "It usually reads low, and it failed its check on changes. For about 35 chalcogenide glasses and films at room temperature, it gave a median of about 0.75 of the measured value, and 0.6 to 1.15 for eight in ten. Most bulk selenides read about 0.7, as did Ge₂Sb₂Te₅, the best-measured film, while one laboratory's films and two Te-rich glasses mostly read high. It followed the changes among bulk Ge–Ga–Se glasses, but among like tellurides it did worse than assuming none. Other temperatures are unchecked, and many such glasses soften or crystallise below 600 K.", "at_300_k_w_per_m_k": 0.152, "along_x_y_and_z_at_300_k_w_per_m_k": [0.14, 0.144, 0.171], "by_temperature_w_per_m_k": {"100 K": 0.141, "150 K": 0.147, "200 K": 0.15, "250 K": 0.151, "300 K": 0.152, "400 K": 0.152, "500 K": 0.153, "600 K": 0.153}}, "run_times": ["r²SCAN+rVV10 relaxation, perturbation theory and Allen–Feldman sums in our DFT code (97 atoms): 1,071 s on 16 vCPUs (AMD EPYC)."]}